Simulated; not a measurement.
{"formula": "C23H18Ag2N12", "space_group": "P1", "property": "refractive index and optical absorption", "method": {"name": "r²SCAN+rVV10 by independent particles, moved to HSE06's gap, without excitons, local fields, phonons or spin–orbit coupling", "program": "dft", "known_error": "In our tests on 54 crystals with direct gaps over 1.2 eV, it missed the refractive index measured below the gap by 3% on average, while Abbe numbers were about a quarter too high, and absorption near the edge was often only half the measured."}, "notes": ["Local fields would lower the index and the absorption most for light polarised perpendicular to its chains.", "The onsets share the error of HSE06's gap. In our tests on 80 compounds of Cu or Ag, HSE06 missed the measured gap by 0.35 eV on average, and was usually too narrow.", "The remaining notes are on the crystal's structure and ground state.", "The gap in r²SCAN+rVV10 is typically 20 to 30% too narrow, by our tests."], "values": {"refractive_index_at_long_wavelengths": 1.75, "electronic_permittivity": 3.06, "refractive_index_at_589_nm": 1.79, "refractive_index_at_589_nm_by_polarisation": {"at 28° from c": 1.64, "at 17° from a": 1.77, "at 21° from b": 1.96}, "birefringence_at_long_wavelengths": 0.283, "birefringence_at_589_nm": 0.315, "abbe_number": 23, "onset_of_direct_absorption_at_1_per_μm_eV": 3.6, "onset_above_band_gap_eV": 0.03, "onset_of_direct_absorption_at_10_per_μm_eV": 4.75, "direct_absorption_at_589_nm_per_μm": 0, "efficiency_of_an_ideal_solar_cell_0.5_μm_thick_by_direct_absorption_percent": 0.7}, "structure": {"cell": {"a": 7.672, "b": 8.268, "c": 10.307, "alpha": 105.32, "beta": 94.55, "gamma": 90.81}, "sites": [["Ag", "1a", 0.0104, -0.0051, -0.0057], ["Ag", "1a", 0.1789, 0.1987, 0.6596], ["C", "1a", 0.2102, 0.3764, 0.0049], ["C", "1a", 0.224, 0.6589, 0.9821], ["C", "1a", 0.2536, 0.3431, 0.3728], ["C", "1a", 0.3073, 0.5232, 0.0126], ["C", "1a", 0.3173, 0.1695, 0.3514], ["C", "1a", 0.3744, 0.9424, 0.4343], ["C", "1a", 0.3883, 0.0843, 0.2322], ["C", "1a", 0.4497, 0.8632, 0.3172], ["C", "1a", 0.4396, 0.0065, 0.8302], ["C", "1a", 0.4879, 0.5321, 0.05], ["C", "1a", 0.5725, 0.3812, 0.7325], ["C", "1a", 0.5798, 0.2297, 0.784], ["C", "1a", 0.5956, 0.9604, 0.885], ["C", "1a", 0.7025, 0.6698, 0.5986], ["C", "1a", 0.7373, 0.1785, 0.8356], ["C", "1a", 0.7451, 0.345, 0.3278], ["C", "1a", 0.8027, 0.1269, 0.4181], ["C", "1a", 0.8232, 0.2629, 0.213], ["C", "1a", 0.8764, 0.0388, 0.3011], ["C", "1a", 0.8819, 0.6744, 0.6396], ["C", "1a", 0.939, 0.8653, 0.283], ["C", "1a", 0.9641, 0.5366, 0.6673], ["C", "1a", 0.9793, 0.8215, 0.6495], ["N", "1a", 0.0348, 0.4232, 0.6914], ["N", "1a", 0.0556, 0.9459, 0.6551], ["N", "1a", 0.1315, 0.2534, 1], ["N", "1a", 0.1529, 0.7709, 0.9559], ["N", "1a", 0.309, 0.0948, 0.4515], ["N", "1a", 0.4318, 0.1401, 0.7801], ["N", "1a", 0.4555, 0.9334, 0.2148], ["N", "1a", 0.5545, 0.67, 0.5643], ["N", "1a", 0.6375, 0.5377, 0.0805], ["N", "1a", 0.7362, 0.2773, 0.4312], ["N", "1a", 0.7453, 0.0457, 0.8855], ["N", "1a", 0.8878, 0.1108, 0.1999], ["H", "1a", -0.039, 0.8349, 0.3795], ["H", "1a", 0.2298, 0.3759, 0.2774], ["H", "1a", 0.1335, 0.3556, 0.4242], ["H", "1a", 0.3664, 0.8821, 0.5151], ["H", "1a", 0.3185, 0.9358, 0.8262], ["H", "1a", 0.351, 0.4331, 0.4377], ["H", "1a", 0.391, 0.142, 0.1491], ["H", "1a", 0.441, 0.4303, 0.7356], ["H", "1a", 0.5057, 0.741, 0.3058], ["H", "1a", 0.6011, 0.8549, 0.929], ["H", "1a", 0.6655, 0.4783, 0.7927], ["H", "1a", 0.6062, 0.3515, 0.6277], ["H", "1a", 0.6894, 0.467, 0.3367], ["H", "1a", 0.7971, 0.0722, 0.5028], ["H", "1a", 0.8418, 0.775, 0.2182], ["H", "1a", 0.8591, 0.2478, 0.8372], ["H", "1a", 0.8342, 0.3203, 0.1308], ["H", "1a", 1.0601, 0.851, 0.2327]], "relaxed_in": "r²SCAN+rVV10", "starting_structure": "a measured one from the Crystallography Open Database"}, "ground_state": {"method": "r²SCAN+rVV10", "program": "dft", "energy_above_hull_meV_per_atom": 310, "magnetic_order": "none"}, "notes_on_the_results": {"notes": ["Every transition is moved up by 1.06 eV, which makes the least direct gap 3.60 eV, as in HSE06. The band gap in HSE06 is 3.57 eV, and without phonons nothing is absorbed between the two.", "The transition across r²SCAN+rVV10's least direct gap, at Γ, is weak: its Kane energy 2|p|²/m is 0.12 eV, as a mean over polarisations. The first transition at that point whose mean Kane energy is 1 eV or more lies 2.34 eV higher.", "The polarisations' onsets lie close together: their spread, from where one reaches 1 per μm to where all do, is 0.07 eV.", "Up to 11 eV, the mean ε₂, smoothed, has peaks of 3.5 at 5.4 eV, 4.3 at 6.3 eV, 3.0 at 8.6 eV and 1.6 at 9.5 eV."]}, "run_times": {"this_property": ["HSE06 single point with band energies (55 atoms, 18 k-points, bands at 6 k-points): 59 s on 32 vCPUs (AMD EPYC).", "r²SCAN+rVV10 single point with independent-particle optics, 2 runs (55 atoms, 36 k-points): 59 s (1 k-point for the optics, 80 empty bands) and 12 min (144 empty bands) on 16 vCPUs (AMD EPYC).", "Together these used 3.9 vCPU-hours."]}}